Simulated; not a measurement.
{"formula": "Cs2B6H6", "space_group": "Fm-3m", "property": "electric field gradients and quadrupole couplings", "method": {"name": "r²SCAN", "program": "dft", "known_error": "In our tests on 74 crystals, 83 quadrupole couplings of various elements lay typically 10% from the measured ones, and within 25% four times in five, though small ones can be far off."}, "notes": ["The gradients are for atoms at rest. Vzz is the tensor's principal value of largest size. A coupling is the size of eQVzz/h, for the isotope's tabulated quadrupole moment Q (Stone, IAEA, INDC(NDS)-0833, 2021).", "Our tests had no ²H.", "The remaining notes are on the crystal's structure and ground state.", "The gap in r²SCAN is typically 20 to 30% too narrow, by our tests."], "values": {"sites": {"Cs": {"Vzz_1e21_V_per_m2": 0.0}, "B": {"Vzz_1e21_V_per_m2": -0.45, "asymmetry": 0.0, "Vzz_axis": "along ⟨100⟩ (towards a neighbouring H)", "isotope": "11B", "quadrupole_coupling_size_MHz": 0.439, "highest_NQR_line_MHz": 0.22}, "H": {"Vzz_1e21_V_per_m2": 1.94, "asymmetry": 0.0, "isotope": "2H", "quadrupole_coupling_size_MHz": 0.134, "highest_NQR_line_MHz": 0.101}}}, "structure": {"cell": {"a": 9.575}, "sites": [["Cs", "8c", 0.25, 0.25, 0.25], ["B", "24e", 0.1273, 0, 0], ["H", "24e", 0.2531, 0, 0]], "relaxed_in": "r²SCAN", "starting_structure": "a measured one from the Crystallography Open Database"}, "ground_state": {"method": "r²SCAN", "program": "dft", "energy_above_hull_meV_per_atom": 28, "magnetic_order": "none"}, "notes_on_the_results": {"notes": ["Among the atoms of B, Vzz lies along 3 different directions.", "By Löwdin's projections, B's p orbital along the axis of Vzz holds 0.93 electrons, and the two across it 0.79 each on average. These counts move charge from anions to cations, so they compare only between sites with like neighbours, and to about 0.03 electron. In our tests an imbalance of under 0.2 electron followed the gradient poorly."]}, "run_times": {"this_property": ["r²SCAN single point with electric field gradients (14 atoms, 6×6×6 k-mesh): 5 s on 4 vCPUs (AMD EPYC).", "r²SCAN single point (14 atoms, 6×6×6 k-mesh): 8 s on 4 vCPUs (AMD EPYC).", "Together these used 52 vCPU-seconds."]}}